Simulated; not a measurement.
{"title": "Diffusion of Ru through MoP, by P vacancies", "series": ["Guests in MoP, on the P site", "Ru in conducting borides, oxides and phosphides, on a non-metal's site"], "method": "Plane-wave PAW DFT in our DFT code, in a neutral periodic cell of the ideal crystal, of fixed size, at 0 K, with no zero-point energy or spin–orbit coupling. The learned potential PET-OMat-S 1.0 proposed starting structures, and gives none of the values. r²SCAN relaxed them with quicker settings: a 2×2×2 k-mesh, a smearing of 0.2 eV, coarser grids, larger cores for a host's late metals, and plane waves that fade out around 390 eV. r²SCAN's energies are single points at those structures, on a 5×5×5 mesh (interpolated from a coarser one) with that cutoff at 450 eV and a search for lower electronic and magnetic states, and are extrapolated from a smearing of 0.1 eV to none. PBEsol, RPBE and optB86b-vdW gave single points on the coarse mesh, with spin only where r²SCAN has moments and with those structures stretched to each one's own lattice, and take r²SCAN's correction for the mesh. HSE06 did likewise at r²SCAN's lattice, for r²SCAN's lowest form and highest saddle alone, though a hybrid on so coarse a mesh is unreliable in a conductor.", "search": "The potential found 20 forms and tried 140 paths between them. r²SCAN then made 21 relaxations, screened the saddles that could matter by single points, and made 15 climbing-image elastic bands, from bent starts. No saddle's vibrations were calculated. The search allows one vacancy, within 5.8 Å of the guest, and at most one host atom on a wrong site, so it leaves out clusters of vacancies. This is diffusion through the perfect lattice, while in a real film grain boundaries are often much faster.", "definitions": "The migration barrier is the highest saddle of the lowest path found on which the guest can travel without end, over the defect's lowest form. The pair has to travel as a whole, so the vacancy must also get round the guest, or leave it and come back. A binding energy is positive where the two attract. The activation energies are the highest saddle over the lone guest on its site, with and without the cost of making the vacancy, and hold at low temperature while few guests are paired. But where a vacancy costs less than the binding energy, most guests on these sites are paired in equilibrium, so the one with equilibrium vacancies counts from the pair, and equals the migration barrier. Clusters aren't allowed for. A guest that prefers another sort of site has to pay that difference too. A removed host atom goes to a reservoir at either of two limits. Each is where the host meets that pure element (body-centred cubic Mo; black P) or, if that comes first, where the other element's vacancies cost nothing. Each method has its own limits, which are named as in r²SCAN. These are outer bounds, which ignore antisites, the host's other compounds and any that the guest would form. A relaxation volume is by how much the defect would swell the crystal at a fixed shape (which the bulk modulus also assumes), and directions are on the conventional cell's three axes.", "known_errors": "Against measurements, the main method's activation energies with equilibrium vacancies, taken at a pure element's chemical potential or midway between the two and not at these records' narrower limits, were 51% off on average (2.25 eV, and at worst 101% too high, for Mo in MoSi₂) for 10 cases in TiC, ZrC, NbC, NiAl, MoSi₂, TiSi₂, CoSi₂ and TiN, and 9 were too high. That misses our mark for the values. The other functionals erred alike. The cell's size and the search's limits explain a part. The rest, which wasn't tested, is probably that real samples are off stoichiometry, and diffuse by clusters of defects or along boundaries. So diffusion in a real film may be many decades faster. The barrier wasn't checked apart from the other terms. In tests, a final mesh 1.6 times as dense moved 9 barriers by 0.01 eV on average (0.4% of their size, and 0.03 eV at most), and 21 vacancies' formation energies by 0.03 eV on average (1.4% of their size, and 0.13 eV at most). Cells of twice the size moved 14 barriers by 0.09 eV on average (3.0% of their size, and 0.39 eV at most), and 12 vacancies' formation energies by 0.07 eV on average (2.3% of their size, and 0.29 eV at most). VASP in our DFT code's place moved 7 barriers by 0.01 eV on average (0.3% of their size, and 0.02 eV at most), and 4 vacancies' formation energies by 0.01 eV on average (0.3% of their size, and 0.02 eV at most). The search can miss a lower path or form. Of 53 routes that a test searched again, twice as hard and with other potentials, 4 ended with a saddle or a resting form over 0.1 eV lower, and 2 with one that much higher, by up to 23% of the barrier. Binding energies are less sure in proportion. The denser mesh moved 7 of them by 0.03 eV on average (9% of their size, and 0.06 eV at most), and the larger cells moved 10 by 0.04 eV (10%, and 0.14 eV at most).", "doubts": ["Some of these results are doubtful; see the notes after them."], "host": {"name": "MoP", "structure": "WC type", "space_group": "P-6m2 (187)", "r²SCAN lattice constants, Å": [3.236, 3.236, 3.181], "r²SCAN bulk modulus, GPa": 233, "supercell": "128 sites, at least 12.73 Å from their images", "formation energy, eV per atom": {"r²SCAN": -0.71, "PBEsol": -0.76, "RPBE": -0.63, "optB86b-vdW": -0.69}, "r²SCAN mean Bader charges, e": {"Mo": 0.81, "P": -0.81}, "r²SCAN chemical potentials, in eV from the pure elements'": {"Mo-rich": {"Mo": 0.0, "P": -1.41}, "P-rich": {"Mo": -1.41, "P": 0.0}}}, "values": {"migration barrier, eV": {"r²SCAN": 2.02, "PBEsol": 2.05, "RPBE": 1.94, "optB86b-vdW": 2.08, "HSE06": 1.94}, "vacancy's formation energy, eV": {"against pure P": {"r²SCAN": 3.21, "PBEsol": 3.21, "RPBE": 2.8, "optB86b-vdW": 3.13}, "Mo-rich": {"r²SCAN": 1.79, "PBEsol": 1.69, "RPBE": 1.54, "optB86b-vdW": 1.76}, "P-rich": {"r²SCAN": 3.21, "PBEsol": 3.21, "RPBE": 2.8, "optB86b-vdW": 3.13}}, "activation energy with equilibrium vacancies, eV": {"Mo-rich": {"r²SCAN": 2.81, "PBEsol": 2.72, "RPBE": 2.51, "optB86b-vdW": 2.86}, "P-rich": {"r²SCAN": 4.22, "PBEsol": 4.25, "RPBE": 3.77, "optB86b-vdW": 4.23}}, "binding energy of the lowest pair, eV": {"r²SCAN": 1.0, "PBEsol": 1.01, "RPBE": 0.97, "optB86b-vdW": 0.97}, "activation energy at a fixed concentration of vacancies, eV": {"r²SCAN": 1.02, "PBEsol": 1.04, "RPBE": 0.97, "optB86b-vdW": 1.11}, "r²SCAN binding energy of a pair 5.6 Å apart, partly with the quicker settings, eV": 0.14, "the path's highest hop that moves the guest": {"in which": "the guest moves 1.69 Å", "its top over the lowest pair, eV": {"r²SCAN": 1.39, "PBEsol": 1.46, "RPBE": 1.32, "optB86b-vdW": 1.37}}, "directions": "That barrier is for travel within the (0 0 1) plane or any equivalent. A vacancy that goes further than 5.8 Å from the guest wasn't tried, and might open more directions at that barrier.", "migration barrier in all three dimensions (an upper bound), eV": {"r²SCAN": 3.17, "PBEsol": 3.47, "RPBE": 3.11, "optB86b-vdW": 3.35}, "agreement": "r²SCAN, PBEsol, RPBE and optB86b-vdW put the migration barrier from 1.94 to 2.08 eV, a spread of 7% of r²SCAN's value."}, "rates": {"about": "Each is log₁₀ of a rate in s⁻¹, as ν exp(−E/kT) with that functional's energy. ν is 9.2 THz, the frequency in a sine-shaped well of the limiting hop's r²SCAN height, length and mass. That leaves out the entropy and the number of equivalent hops, which can add two or more decades, and an error of 0.1 eV is 0.75 decades at 400 °C.", "one pair's passages over the highest saddle": {"100 °C": {"r²SCAN": -14.3, "PBEsol": -14.7, "RPBE": -13.2, "optB86b-vdW": -15.1}, "400 °C": {"r²SCAN": -2.2, "PBEsol": -2.3, "RPBE": -1.5, "optB86b-vdW": -2.6}, "800 °C": {"r²SCAN": 3.5, "PBEsol": 3.4, "RPBE": 3.9, "optB86b-vdW": 3.2}}}, "the lowest form, in r²SCAN": {"form": "The guest lies off the sites, 1.24 Å from the nearest. Empty or shared sites: P (1.2 Å from the guest), Mo (1.3 Å from the guest), P (3.6 Å from the guest). An atom of Mo lies off the sites, 2.45 Å from the guest.", "guest's nearest atoms' distances, Å": {"P": [2.33, 2.62, 2.63], "Mo": [2.45, 2.57, 2.57, 2.88]}, "guest's Bader charge, e": -0.26, "guest's Bader volume, Å³": 16.6, "guest's moment, μB": 0.0, "relaxation volume, Å³": -3.0, "atoms around the guest (x y z from it, Å)": "P 0.93 2.03 -0.69; Mo 1.73 -0.39 1.68; Mo -2.38 0.18 0.94; Mo 0.96 0.22 -2.38; P -0.67 -0.73 2.43; P 2.43 -0.77 -0.67; Mo -0.64 -2.64 0.95; Mo -0.69 2.93 0.88; P -2.31 2.01 -0.71; Mo -2.29 0.19 -2.29; P 0.97 1.99 2.50; Mo -0.66 -2.57 -2.27"}, "the highest saddle, in r²SCAN": {"on a hop in which": "an atom of P moves 1.63 Å", "that atom's nearest atoms' distances, Å": {"Ru": [2.21], "Mo": [2.28, 2.47, 2.52, 2.69], "P": [2.61]}, "guest's nearest atoms' distances, Å": {"P": [2.21, 2.22, 2.22, 2.45], "Mo": [2.42, 2.83]}, "guest's Bader charge, e": -0.27, "guest's Bader volume, Å³": 15.1, "guest's moment, μB": 0.0, "relaxation volume, Å³": 2.6, "atoms around the guest (x y z from it, Å)": "P 0.47 0.82 -1.99; P -0.34 1.78 1.29; P 1.38 -1.22 1.24; Mo -1.54 -0.92 -1.63; P -1.91 -1.13 1.05; Mo -0.32 -0.21 2.80; Mo 2.87 -0.18 -0.37; Mo 1.31 2.57 -0.38; Mo -1.94 2.54 -0.37; Mo 1.26 -3.02 -0.37"}, "path": {"about": "Energies here are r²SCAN's with the quicker settings, over form A, which is the lowest with the final ones. These hops can be repeated without end, and each round advances the guest by 3.24 Å along [1 1 0] on average.", "forms": {"A": {"energy, eV": 0.0, "form": "The guest lies off the sites, 1.24 Å from the nearest. Empty or shared sites: P (1.2 Å from the guest), Mo (1.3 Å from the guest), P (3.6 Å from the guest). An atom of Mo lies off the sites, 2.45 Å from the guest."}, "B": {"energy, eV": 0.56, "form": "The guest is on a site of Mo, 0.44 Å from its centre. Empty or shared site: P (2.5 Å from the guest). An atom of Mo (2.4 Å from the guest) stands on a site of P."}, "C": {"energy, eV": 0.56, "form": "The guest is on a site of Mo, 0.34 Å from its centre. Empty or shared sites: P (2.6 Å from the guest), P (2.8 Å from the guest). An atom of Mo lies off the sites, 2.38 Å from the guest."}, "D": {"energy, eV": 1.83, "form": "The guest is on a site of Mo, 0.58 Å from its centre. Empty or shared sites: P (2.6 Å from the guest), P (2.6 Å from the guest). An atom of Mo (2.4 Å from the guest) stands on a site of P. An atom of P lies off the sites, 2.22 Å from the guest."}, "E": {"energy, eV": 0.7, "form": "The guest lies off the sites, 0.83 Å from the nearest. Empty or shared sites: P (0.8 Å from the guest), Mo (1.7 Å from the guest). An atom of Mo (2.5 Å from the guest) stands on a site of P."}, "F": {"energy, eV": 0.61, "form": "The guest is on a site of P, 0.26 Å from its centre. Empty site: P (3.0 Å from the guest)."}, "G": {"energy, eV": 1.27, "form": "The guest is on a site of P, 0.55 Å from its centre. Empty or shared sites: P (3.3 Å from the guest), P (3.6 Å from the guest). An atom of P lies off the sites, 2.3 Å from the guest."}}, "hops": [{"from": "B", "to": "C", "in which": "an atom of Mo moves 0.78 Å", "top, eV": 0.68}, {"from": "C", "to": "D", "in which": "an atom of P moves 1.63 Å", "top, eV": 2.0}, {"from": "D", "to": "C", "in which": "an atom of P moves 1.63 Å", "top, eV": 2.0}, {"from": "C", "to": "B", "in which": "an atom of Mo moves 0.78 Å", "top, eV": 0.68}, {"from": "B", "to": "E", "in which": "the guest moves 1.69 Å", "top, eV": 1.41}, {"from": "E", "to": "F", "in which": "an atom of Mo moves 1.8 Å", "top, eV": 1.34}, {"from": "F", "to": "G", "in which": "an atom of P moves 1.72 Å", "top, eV": 1.75}, {"from": "G", "to": "F", "in which": "an atom of P moves 1.78 Å", "top, eV": 1.75}, {"from": "F", "to": "E", "in which": "an atom of Mo moves 1.8 Å", "top, eV": 1.34}, {"from": "E", "to": "B", "in which": "the guest moves 1.69 Å", "top, eV": 1.41}]}, "notes_on_the_results": {"doubts": ["A host atom's hop limits the path, and atoms can take wrong sites well under its top. Cycles with two host atoms on wrong sites weren't tried, so the barrier is an upper bound.", "The search stopped with hops still untried that might give a lower path.", "The host's atoms are arranged otherwise in the lowest pair than round the lone vacancy. The other methods take r²SCAN's choice for each, which may itself make their binding energies differ."]}, "run_times": ["r²SCAN relaxation of the perfect supercell, in our DFT code (128 atoms): 72 s on 16 vCPUs (AMD EPYC).", "r²SCAN single points at the full cutoff, on the fine mesh with a search for lower electronic states, and on the coarse mesh, in our DFT code, 6 runs (127 to 128 atoms): 578 to 1,116 s each on 16 vCPUs (AMD EPYC, Intel Xeon).", "single points in PBEsol, RPBE, optB86b-vdW, in our DFT code, 4 runs (127 to 128 atoms): 131 to 2,694 s each on 8 vCPUs (AMD EPYC, Intel Xeon).", "relaxations of a reference crystal or molecule in each functional, in our DFT code, 8 runs (1 to 8 atoms): 5 to 62 s each on 8 vCPUs (AMD EPYC).", "a search for forms and paths with the learned potential PET-OMat-S 1.0, which only proposes structures (127 atoms): 973 s on 8 vCPUs (AMD EPYC).", "a stretch of the search for the lowest path, which is many r²SCAN relaxations and elastic bands, in our DFT code, 11 runs (127 atoms): 2,425 to 4,387 s each on 16 vCPUs (AMD EPYC, Intel Xeon).", "single points in HSE06, in our DFT code (127 atoms): 67 s on one H100.", "a search for single sites' forms with the learned potential PET-OMat-S 1.0, which only proposes structures, 2 runs (127 to 128 atoms): 90 to 295 s each on 4 vCPUs (AMD EPYC, Intel Xeon).", "r²SCAN relaxations of one site, in our DFT code, 2 runs (127 to 128 atoms): 143 to 548 s each on 8 vCPUs (AMD EPYC).", "r²SCAN single points at the full cutoff, on the fine mesh with a search for lower electronic states, and on the coarse mesh, in our DFT code, 2 runs (127 to 128 atoms): 394 to 737 s each on 32 vCPUs (AMD EPYC)."]}